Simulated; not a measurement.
{"fragment": "SiH2I2", "formula": "SiH2I2", "face": "NiSi(010)", "about": "Part of a network of reactions for the thermal atomic layer deposition of NiSi on itself. The slab was cut from the crystal at rev-vdW-DF2's lattice (a = 5.156, b = 3.364, c = 5.600 Å), and is 6.7 Å thick, with its lowest 40% of atoms held and Ni and Si outermost. In rev-vdW-DF2 its surface energy is 16% above that of the lowest face that was tried, (111), at chemical potentials midway between those of the film's equilibria with its two neighbouring solids. In rev-vdW-DF2's tests of this slab with Cl, CO and an adatom, a finer k-mesh than the energies' moved an energy of adsorption by up to 0.01 eV (0.9%), a wider cell (where the site was the same) by 0.05 eV (3.9%), and more held layers by 0.03 eV (2.3%), where the percentages are of those energies' mean size. Large adsorbates in the wide cell also shift the top atoms sideways, by up to 0.5 Å, which those tests don't cover. ", "method": "Plane-wave PAW DFT. rev-vdW-DF2 made the structures and vibrations, from starts that learned potentials proposed, and r²SCAN+rVV10, optB88-vdW and RPBE are single points on those structures. optB88-vdW is close kin to rev-vdW-DF2, so their agreement shows little, and RPBE has no dispersion, so it binds large fragments too weakly. A star marks what is adsorbed. Each fragment is alone in its cell on a clean face, where a film that grows is crowded and rough. Energies are electronic, with no zero-point energy unless they say so. The slab is Ni40Si40, with its lowest 32 atoms held, in a cell of 1.16 nm² by 22.5 Å, with a dipole correction. Its k-mesh is 2×2 shifted for structures and 3×3 shifted for energies, which are extrapolated from a Gaussian smearing of 0.2 eV. Each energy had a search for lower electronic states. rev-vdW-DF2's also tested for a magnet, and the other methods have spin only where it found one. Free molecules and solids were relaxed in rev-vdW-DF2 too, in cells and meshes of their own, and each method has one cutoff for them and the slab. Atoms count as bonded within 1.22 times the sum of their covalent radii plus 0.1 Å, and hollows of different stacking aren't told apart. Wavenumbers are with the slab held still, so by the reduced mass the stretch of a bond to one of its atoms is too low, by up to about half where that atom is much the lighter.", "search": "The learned potential PET-MAD relaxed 112 starts, which were made by bringing the free molecule down onto the face, and as that could put its centre on the slab, 48 more that were docked. It then tried 64 changes to the lowest. Another learned potential relaxed 144 more starts. DFT relaxed 6 of the proposed structures. Its state came from none of those searches' starts, but from a second search or a saddle's descent.", "known_errors": ["Against 9 binding energies of H, O and small molecules on Ru, Rh and Ir, derived from measurements, the mean absolute error was 0.33 eV (29% of the mean size) in rev-vdW-DF2, 0.49 (43%) in r²SCAN+rVV10, 0.33 (29%) in optB88-vdW and 0.29 (25%) in RPBE. In rev-vdW-DF2, all of them were too strong. RPBE's error is mostly that of NH₃ and two alkanes, which it binds too weakly or not at all. In rev-vdW-DF2, 7 differences between them of over 0.2 eV (0.61 on average) were 25% off, and 100% had the right sign. So rev-vdW-DF2 missed our pass mark (0.2 eV and 25%, with differences under 50% off and 85% right in sign). Trends between faces are barely tested. No measured case had a halogen, a precursor or a large ligand, or was on Mo or a compound.", "A random 75 early fragments were searched again, about three times as hard and from another seed. In rev-vdW-DF2 that found a state over 0.1 eV lower (3% of a mean formation energy) in 6 of them, by at most 0.8 eV. The larger ones among them had had about 50 to 65 starts on PET-MAD, where later ones have 112."], "first_starts_that_became_something_else_on_PET-MAD": {"SiHI2* + H*": 10}, "adsorption_energy_eV": {"reaction": "SiH2I2(g) → SiH2I2*", "rev-vdW-DF2": -2.01, "r²SCAN+rVV10": -2.27, "optB88-vdW": -2.01, "RPBE": -0.78, "range": "1.49 eV, 84% of their mean size (0.26 eV without RPBE)", "signs": "agree"}, "formation_energy_eV": {"reaction": "2 HI(g) + SiH4(g) → SiH2I2* + 2 H2(g)", "rev-vdW-DF2": -3.35, "r²SCAN+rVV10": -3.68, "optB88-vdW": -3.37, "RPBE": -2.01, "range": "1.67 eV, 54% of their mean size (0.33 eV without RPBE)", "signs": "agree"}, "desorption": {"about": "Whole, by detailed balance with an ideal gas, assuming that every collision sticks with no barrier, on 15 sites a nm². It may react sooner. The adsorbate's atoms vibrate harmonically on a rigid slab, with imaginary modes and those under 50 cm⁻¹ raised to that, which understates the entropy of what is loosely bound.", "°C": [200, 300, 400], "rev-vdW-DF2_zero_point_change_on_adsorbing_eV": -0.0, "free_energy_of_adsorption_at_10_Pa_eV": {"rev-vdW-DF2": [-0.71, -0.46, -0.2], "r²SCAN+rVV10": [-0.97, -0.71, -0.46], "optB88-vdW": [-0.71, -0.45, -0.19], "RPBE": [0.52, 0.78, 1.03]}, "log10_rate_constant_per_s": {"rev-vdW-DF2": [-3.9, -0.4, 2.1], "r²SCAN+rVV10": [-6.7, -2.6, 0.2], "optB88-vdW": [-3.9, -0.3, 2.2], "RPBE": [9.2, 10.5, 11.3], "range": [15.9, 13.1, 11.1], "range_without_RPBE": [2.8, 2.3, 2.0]}}, "in_rev-vdW-DF2": {"bonded": "I to 1 Ni; Si to 1 Si; I to 1 Si", "bonds_to_the_slab_Å": {"I1–Ni(s)": [2.67], "Si2–Si(s)": [2.36], "I5–Si(s)": [2.6]}, "own_bonds_Å": {"I1–Si2": 2.66, "Si2–H3": 1.49, "Si2–H4": 1.49, "Si2–I5": 3.09}, "bader_charge_e": -0.5, "bader_charges_e": {"I1": -0.36, "Si2": 1.52, "H3": -0.63, "H4": -0.63, "I5": -0.41}, "work_function_eV": {"clean": 5.01, "with_it": 4.79}, "d_band_centre_of_the_bonded_atoms_when_clean_eV": -1.77, "largest_move_of_a_slab_atom_Å": 0.23, "wavenumbers_cm-1": "27 28 41 64 81 98 112 195 283 410 627 685 848 2131 2174", "poses_and_their_eV_above_it_on_the_structures_mesh": [["I to 1 Ni; Si to 1 Si; I to 1 Si", 0.0], ["Si to 2 Ni; H to 1 Ni (×2); I to 1 Si", 0.68], ["Si to 2 Ni and 1 Si; H to 1 Ni (×2); I to 1 Si", 0.72]], "structure_Å": "I1 0.00 0.00 2.42; Si2 -0.97 -2.48 2.39; H3 0.05 -3.03 3.33; H4 -2.30 -2.30 3.04; I5 -1.71 -5.48 2.37; Ni(s) 1.04 -0.72 0.08; Si(s) -0.49 -2.48 0.08; Si(s) -2.66 -5.06 -0.02"}, "doubts": ["Some of these results are doubtful; see the notes after them."], "notes_on_the_results": {"doubts": ["In DFT 3 of its 6 starts didn't stay whole, and the lowest of those became SiHI* + H* + I*, so this minimum may be a high and short-lived one, whose energy is no guide to how strongly the face binds it."]}, "run_times": ["a search for a fragment's poses with the learned potential PET-MAD (85 atoms): 1,112 s on 16 vCPUs (Intel Xeon).", "relaxations with a learned potential, and not DFT (85 atoms): 21 s on one shared H100.", "rev-vdW-DF2 relaxation of a slab, 7 runs (80 to 85 atoms): 40 to 265 s each on 16 vCPUs (AMD EPYC, Intel Xeon).", "rev-vdW-DF2 single point on a slab, with a search for lower electronic states, 3 runs (80 to 85 atoms): 25 to 471 s each on 16 vCPUs (AMD EPYC, Intel Xeon).", "r²SCAN+rVV10 single point on a slab, with a search for lower electronic states, 2 runs (80 to 85 atoms): 243 to 257 s each on 16 vCPUs (Intel Xeon).", "optB88-vdW single point on a slab, with a search for lower electronic states, 2 runs (80 to 85 atoms): 48 to 93 s each on 16 vCPUs (Intel Xeon).", "RPBE single point on a slab, with a search for lower electronic states, 2 runs (80 to 85 atoms): 28 to 98 s each on 16 vCPUs (AMD EPYC, Intel Xeon).", "rev-vdW-DF2 force constants of an adsorbate by finite differences in the DFT code (85 atoms): 443 s on 16 vCPUs (Intel Xeon)."]}